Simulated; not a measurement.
{"formula": "Ho4Co3Ga16", "space_group": "P4/mmm", "property": "electric field gradients and quadrupole couplings", "method": {"name": "r²SCAN", "program": "our DFT code", "known_error": "In our tests on 74 crystals, 83 quadrupole couplings of various elements lay typically 10% from the measured ones, and within 25% four times in five, though small ones can be far off."}, "notes": ["The gradients are for atoms at rest. Vzz is the tensor's principal value of largest size. A coupling is the size of eQVzz/h, for the isotope's tabulated quadrupole moment Q (Stone, IAEA, INDC(NDS)-0833, 2021). A site's number counts its element's sites in the structure's order.", "In our tests on five metals of lanthanides with 4f in the core, each relaxed in both codes, our DFT code's and VASP's gradients at atoms other than the lanthanide and Pt differed by up to a quarter, and small ones and their asymmetries by more.", "Any hyperfine field from the 4f moments of Ho is left out.", "The remaining notes are on the crystal's structure and ground state.", "Ho is calculated as trivalent, with its 4f electrons held in the core, so their moment and levels are left out. Its PAW file is pslibrary's, regenerated with an added f projector that was set by agreement with VASP."], "caution": "Some of these results are doubtful; see the notes after them.", "structure": {"cell": {"a": 5.953, "c": 10.958}, "sites": [["Ho", "4i", 0, 0.5, 0.1951], ["Co", "1a", 0, 0, 0], ["Co", "2e", 0, 0.5, 0.5], ["Ga", "2g", 0, 0, 0.2189], ["Ga", "2h", 0.5, 0.5, 0.1936], ["Ga", "4j", 0.2808, 0.2808, 0], ["Ga", "8r", 0.2495, 0.2495, 0.3846]], "relaxed_in": "r²SCAN", "starting_structure": "a calculated one from the Materials Project"}, "values": {"sites": {"Ho": {"Vzz_1e21_V_per_m2": null}, "Co1": {"Vzz_1e21_V_per_m2": -1.2, "asymmetry": 0.0, "isotope": "59Co", "quadrupole_coupling_size_MHz": 12.2, "highest_NQR_line_MHz": 2.61}, "Co2": {"Vzz_1e21_V_per_m2": 1.09, "asymmetry": 0.15, "isotope": "59Co", "quadrupole_coupling_size_MHz": 11.0, "highest_NQR_line_MHz": 2.36}, "Ga1": {"Vzz_1e21_V_per_m2": -2.05, "asymmetry": 0.0, "Vzz_axis": "along c (towards a neighbouring Co)", "isotope": "69Ga", "quadrupole_coupling_size_MHz": 8.46, "highest_NQR_line_MHz": 4.23}, "Ga2": {"Vzz_1e21_V_per_m2": 6.38, "asymmetry": 0.0, "Vzz_axis": "along c", "isotope": "69Ga", "quadrupole_coupling_size_MHz": 26.4, "highest_NQR_line_MHz": 13.2}, "Ga3": {"Vzz_1e21_V_per_m2": 3.45, "asymmetry": 0.19, "Vzz_axis": "along c", "isotope": "69Ga", "quadrupole_coupling_size_MHz": 14.3, "highest_NQR_line_MHz": 7.18}, "Ga4": {"Vzz_1e21_V_per_m2": 13.1, "asymmetry": 0.36, "Vzz_axis": "at 87° to its shortest bond (to Co)", "isotope": "69Ga", "quadrupole_coupling_size_MHz": 54.2, "highest_NQR_line_MHz": 27.7}}}, "ground_state": {"method": "r²SCAN", "program": "our DFT code", "energy_above_hull_meV_per_atom": 0, "magnetic_order_without_4f_moments": "none"}, "notes_on_the_results": {"notes": ["In 10²¹ V/m², Vzz comes out as +4.35 (asymmetry 0.87) at Ho. That isn't given as a value, since the 4f electrons are frozen as a round shell, which leaves out their own gradient.", "By Löwdin's projections, Ga2's p orbital along the axis of Vzz holds 0.61 electrons, and the two across it 0.75 each on average; Ga3's p orbital along the axis of Vzz holds 0.69 electrons, and the two across it 0.73 each on average; Ga4's p orbital along the axis of Vzz holds 0.53 electrons, and the two across it 0.79 each on average. These counts move charge from anions to cations, so they compare only between sites with like neighbours, and to about 0.03 electron. In our tests such counts followed large changes of a gradient, but not always those of about 10%.", "At Co1 and Co2, a coarser mesh of k-points may change the gradient by up to a quarter, or by 0.04 × 10²¹ V/m² where it is small.", "Where the asymmetry is near 1, Vzz's sign and axis say little."]}, "run_times": {"this_property": ["Our DFT code, r²SCAN single point with electric field gradients, 2 runs (23 atoms): 23 s (216 k-points) and 37 s (486 k-points) on 16 vCPUs (AMD EPYC).", "Our DFT code, r²SCAN single point (23 atoms, 216 k-points): 26 s on 16 vCPUs (AMD EPYC).", "Together these used 23 vCPU-minutes."]}}